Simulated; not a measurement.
{"property": "binding of a point defect to a dislocation", "host": "AlN", "host_structure": "wurtzite", "dislocation": "threading mixed (a+c) dislocation", "burgers_vector": "1/3⟨11-23⟩, 5.87 Å long", "line": "[0001]", "glide_plane": "{1-100}", "form": "a bonding that the learned potential proposed, split or spread over 8 Å", "defect": "interstitial H", "series": ["Interstitials at the threading mixed (a+c) dislocation in AlN, by defect", "Interstitial H at the dislocations of AlN, by dislocation"], "definition": "The defect's energy in the perfect crystal less that at its best place found at the core, each over the same cell without it, so that a positive value means attraction. The defect is defined by the atoms added and removed, and may take any shape. The main value has the Fermi level at the middle of each method's own gap, and on each side the charge that HSE06 makes stable there, among those found. The cores' own bands keep their filling.", "cell": "A periodic cell of 672 atoms, 10.0 Å long along the line, has two straight dislocations of opposite sign. Each lies 17 Å from the nearest other, and the cell was strained to cancel its mean stress, except along the line. One dislocation takes the defect.", "method": "Plane-wave PAW DFT in our DFT code, at 0 K, with no vibrations or spin–orbit coupling. Every run has a cutoff of 330 eV (the middle of its fade, and below the program's default for many elements) and Gaussian smearing of 0.01 eV. r²SCAN relaxed the structures, at its own lattice. The values in HSE06 and a dielectric-dependent r²SCAN hybrid (23.6% exact exchange, which is 1/ε∞ in r²SCAN) are single points on those. Each supercell's energy follows our DFT code's search for lower electronic states, magnetic ones included. The reference is a perfect supercell of 672 atoms with the same length along the line. Forces are under 0.02 eV/Å, at the k-point (¼, ¼, ¼). Charged cells have Kumagai and Oba's correction, with r²SCAN's static permittivity (a mean of 8.2), and the two cells are aligned by the potential at the atoms farthest from the cores. A charge counts only where our own test finds its carriers bound to the defect, and not spread through the cell or along a core. A carrier that only a hybrid's own relaxation would trap is missed.", "search": "At the core the learned potential PET-MAD made 96 relaxations, from unlike hollows and other places and from random leaps. At each charge of the main search another learned potential relaxed 76 starts. DFT relaxed 23 structures: the lowest of those, and at other charges its own lowest. The perfect crystal was searched likewise, with 11 in DFT.", "known_errors": "This kind of calculation missed its small check against measurements. In Si, r²SCAN binds neutral O 44% and neutral B 90% more strongly than measured, and neutral Au 53% more weakly, though measurements average over sites. A weaker check of sites, mostly against images of nitride alloys, passed with 9 of 10: in eight cases in GaN, AlN and diamond (four from one experiment) r²SCAN puts the solute on the observed side of the core, as its size alone would, and in GaN it picks the dislocation that gathers more Al, but not the one that gathers more Mg. Binding energies in other hosts, and the charge levels, are unchecked. In 15 repeats, a cell with 1.8 times the atoms changed r²SCAN's binding by 0.025 eV (3%) on average, and by up to 0.08 eV (20%) for a charged dopant in GaAs. In 5, a longer line changed it by 0.016 eV (1%) on average. In 29 random cases, two searches from different seeds, one twice as wide and neither with exchanges of atoms, gave main values within 0.05 eV in 25. For a vacancy and an interstitial in SiC they differed by 0.6 and 0.7 eV (19 and 66%). In 6 cases the energy at some charge differed by over 0.1 eV, so the other charges and the levels are less sure. On 67 bindings in 14 semiconductors, r²SCAN in VASP differed by 0.024 eV (2%) on average, and at most by 0.18 eV (43%), for Cu in InP. That leaves out five in which VASP ended in another spin state, and those in which it gave no value. In 58 tests of r²SCAN, PBEsol and RPBE on small cells, these settings gave forces within 0.5% of those at 600 eV with the default cores.", "charge": {"at_the_core": 1, "in_the_perfect_crystal": 1}, "binding_energy_eV": {"r²SCAN": 2.26, "HSE06": 2.25, "dielectric-dependent r²SCAN hybrid": 2.27}, "by_charge": {"+3": {"r²SCAN at the core": "changes the other dislocation's bonds, probably by passing carriers to it", "r²SCAN in the perfect crystal": "leaves holes in a band"}, "+1": {"r²SCAN at the core": "1 N at 1.01 Å, 0.0 μB", "r²SCAN in the perfect crystal": "1 N at 1.01 Å, 0.0 μB", "binding_eV": {"r²SCAN": 2.26, "HSE06": 2.25}}, "0": {"r²SCAN at the core": "1 N at 1.04 Å, 1.0 μB", "r²SCAN in the perfect crystal": "3 Al + 6 N at 1.94–2.30 Å, 1.0 μB", "binding_eV": {"r²SCAN": 2.89}}, "−1": {"r²SCAN at the core": "2 Al at 1.61–1.69 Å, 0.0 μB", "r²SCAN in the perfect crystal": "3 Al at 1.74–1.75 Å, 0.0 μB"}, "−2": {"r²SCAN at the core": "2 Al at 1.63–1.73 Å, 1.0 μB, but not stable while the clean core is neutral, so the core itself may hold these carriers", "r²SCAN in the perfect crystal": "not calculated"}, "−3": {"r²SCAN at the core": "2 Al at 1.64–1.74 Å, 0.0 μB, but not stable while the clean core is neutral, so the core itself may hold these carriers", "r²SCAN in the perfect crystal": "not calculated"}}, "charge_levels": {"about": "Transitions between the charges that count, in eV above the perfect crystal's valence edge, so with no shallow, hydrogen-like ones. HSE06 has only the charges that r²SCAN makes stable in or near its gap, at the core or in the crystal. The core's are given only within the window in which the clean core stays neutral, as judged by the clean array's bands and by opening or forming a bond to trap two carriers, with like trials of one. Here it's narrowed by a deeper trap, which separate runs found by relaxing a guest's charged form without the guest.", "r²SCAN": {"crystal's_gap": 4.91, "in_the_perfect_crystal": {"+1/−1": 2.61}, "window": [0.9, 3.23], "at_the_core": {"+1/−1": 2.67}, "binding_eV_with_the_Fermi_level_at_the_window's_ends": [2.26]}, "HSE06": {"crystal's_gap": 5.59, "in_the_perfect_crystal": {"+1/−1": 3.23}, "window": [1.35, 3.78], "at_the_core": {"+1/−1": 3.29}, "binding_eV_with_the_Fermi_level_at_the_window's_ends": [2.25]}}, "by_place": {"about": "r²SCAN's binding at each unlike place that it relaxed, with the charge +1 there and in the perfect crystal.", "columns": ["x from the core's middle (Å)", "y", "the clean site's volume (% over the crystal's)", "nearest atoms", "binding (eV)"], "rows": [[0.0, 3.4, -3.3, "1 N at 1.01 Å", 2.26], [-1.3, -3.2, 9.4, "1 N at 1.02 Å", 1.99], [-1.5, 0.6, -0.7, "1 N at 1.03 Å", 1.84]]}, "structures_in_r²SCAN": {"about": "Of the main states. Atoms are given in Å from the guest, with z along the line, and at the core y normal to {1-100}. The crystal's nearest neighbours are 1.89 Å apart. An interstitial's clean site is the six nearest atoms of the clean cell. A Löwdin charge depends on its basis, and suits only a comparison of the two places.", "clean_core": {"period_ang": 4.98, "in_4.98_ang_of_line": {"rings_of_3_4_5_or_7_atoms": {"4": 2}, "atoms_without_their_four_usual_neighbours": {"Al bonded to 3 N": 2, "N bonded to 3 Al": 2}}, "shortest_and_longest_bonds_ang": {"Al–N": [1.78, 2.21]}, "least_and_greatest_bond_angle_deg": [82, 145]}, "at_the_core": {"ang_from_the_core's_middle": 3.4, "side": "the extra half-plane's (compressed)", "clean_site's_Voronoi_volume_percent_over_the_crystal's": -3.3, "electron's_potential_energy_at_the_clean_site_over_the_far_atoms'_eV": 0.19, "nearest_atoms": "1 N at 1.01 Å", "host_atoms_that_moved_over_0.3_bonds": 0, "Lowdin_charge_e": 0.28, "moment_added_to_the_cell_muB": 0.0, "charge_correction_eV": 0.06, "atoms": ["H 0.00 0.00 0.00", "N -0.10 0.89 -0.48", "N -0.99 -1.63 0.69", "Al 1.51 1.74 -0.22", "Al -1.51 1.74 0.44", "Al 0.89 -1.78 1.29", "Al -1.08 -1.75 -1.22", "Al 0.08 0.71 -2.31", "N 0.73 -1.34 -1.91", "N 1.35 1.72 1.64", "N 2.45 -0.93 0.84", "Al 2.47 -0.95 -1.04", "Al 0.03 0.96 2.69", "Al -2.65 -0.93 1.14", "N -3.00 0.71 0.20", "N 2.85 0.83 -1.27", "N -1.55 1.69 2.28"]}, "in_the_perfect_crystal": {"nearest_atoms": "1 N at 1.01 Å", "host_atoms_that_moved_over_0.3_bonds": 1, "Lowdin_charge_e": 0.25, "moment_added_to_the_cell_muB": 0.0, "charge_correction_eV": 0.06, "atoms": ["H 0.00 0.00 0.00", "N 0.00 0.01 1.01", "Al 0.00 0.01 -1.98", "Al 0.00 -1.85 1.42", "Al -1.60 0.93 1.42", "Al 1.61 0.93 1.42", "N 0.00 -1.82 -1.80", "N -1.58 0.92 -1.80", "N 1.59 0.92 -1.80", "N -1.54 -2.68 0.76", "N -3.09 0.01 0.76", "N 1.55 -2.68 0.76", "N -1.55 2.68 0.76", "N 3.10 0.01 0.76", "N 1.56 2.68 0.76", "Al -1.55 -2.69 -1.15", "Al -3.11 0.00 -1.15", "Al 1.56 -2.69 -1.15", "Al -1.55 2.70 -1.15", "Al 3.11 0.01 -1.15", "Al 1.56 2.70 -1.15"]}}, "run_times": ["r²SCAN relaxation of the host alone in the dipole's cell, with a search for lower electronic states, in our DFT code (672 atoms): 486 s on 16 vCPUs (AMD EPYC).", "a search of a defect's sites and shapes, with the learned potential PET-MAD, 2 runs (672 atoms): 570 to 819 s each on 16 vCPUs (AMD EPYC).", "r²SCAN relaxation of the defect in the dipole's cell, with a search for lower electronic states, in our DFT code, 23 runs (673 atoms): 23 to 154 s each on one H100.", "relaxations with a learned potential, and not DFT, 11 runs (673 atoms): 10 to 60 s each on one shared H100.", "r²SCAN relaxation of the host after the guest has left, in the dipole's cell, with a search for lower electronic states, in our DFT code, 4 runs (672 atoms): 24 to 30 s each on one H100.", "HSE06 single point of the defect in the dipole's cell, with a search for lower electronic states, in our DFT code, 4 runs (673 atoms): 39 to 41 s each on one H100.", "HSE06 single point of the host alone in the dipole's cell, with a search for lower electronic states, in our DFT code (672 atoms): 36 s on one H200.", "r²SCAN relaxation of carriers that the clean core traps, in the dipole's cell, with a search for lower electronic states, in our DFT code, 10 runs (672 atoms): 602 to 3,922 s each on 16 vCPUs (AMD EPYC, Intel Xeon).", "HSE06 single point of carriers that the clean core traps, in the dipole's cell, with a search for lower electronic states, in our DFT code, 2 runs (672 atoms): 37 to 50 s each on one H200.", "r²SCAN relaxation of the host after the guest has left, in the dipole's cell, with a search for lower electronic states, in our DFT code (672 atoms): 1,086 s on 16 vCPUs (Intel Xeon).", "HSE06 single point of carriers that the clean core traps, in the dipole's cell, with a search for lower electronic states, in our DFT code, 4 runs (672 atoms): 1,436 to 2,015 s each on 32 vCPUs (Intel Xeon).", "dielectric-dependent r²SCAN hybrid single point of the defect in the dipole's cell, with a search for lower electronic states, in our DFT code (673 atoms): 53 s on one H100.", "dielectric-dependent r²SCAN hybrid single point of the host alone in the dipole's cell, with a search for lower electronic states, in our DFT code (672 atoms): 53 s on one H200.", "r²SCAN relaxation of the host alone in the perfect supercell, with a search for lower electronic states, in our DFT code (672 atoms): 371 s on 16 vCPUs (AMD EPYC).", "r²SCAN relaxation of the defect in the perfect supercell, with a search for lower electronic states, in our DFT code, 11 runs (673 atoms): 22 to 55 s each on one H100.", "HSE06 single point of the defect in the perfect supercell, with a search for lower electronic states, in our DFT code, 2 runs (673 atoms): 40 s each on one H100.", "HSE06 single point of the host alone in the perfect supercell, with a search for lower electronic states, in our DFT code (672 atoms): 45 s on one H200.", "dielectric-dependent r²SCAN hybrid single point of the defect in the perfect supercell, with a search for lower electronic states, in our DFT code (673 atoms): 53 s on one H100.", "dielectric-dependent r²SCAN hybrid single point of the host alone in the perfect supercell, with a search for lower electronic states, in our DFT code (672 atoms): 54 s on one H200."]}